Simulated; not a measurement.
{"series": "Capture at the (0/-1) level of Li_Zn in wurtzite ZnO, alone and with a neighbouring defect", "what_changes": "the neighbour", "about": "These values are gathered from the members' own records, and the series may have further members that aren't given here. A pair of members is compared in the methods that have both. The methods disagree on it if two put it in opposite orders, each by more than any stated margin, and it's otherwise too close to tell if one is within that margin. Signs are counted likewise. A percentage is null where the mean size is within the margin. Agreement between methods doesn't show that they're right.", "quantities": [{"quantity": "the level above the valence band, in eV", "methods_and_checks": ["DFT, in supercells of 120 to 224 sites, with the screened hybrid HSE06, r²SCAN with 1/ε∞ of exact exchange (DD-r²SCAN), the middle-range hybrid HISS and plain r²SCAN. Each has its own band edges and its own curves, along the line between the two charges' minima. A small v is a vacancy. HSE06's levels passed their lab check, missing 55 measured ones, mostly in Si, Ge and GaN, by 0.13 eV on average (10% of the gap), while HISS's and r²SCAN's failed it. HSE06's differences within a host missed by 0.14 eV, nearly their own mean size, its only three in oxides were about 0.4 eV too shallow, and no gate oxide or silicon nitride was checked."], "members": [{"member": "Li_Zn", "note": "Its own record has further notes.", "HSE06": 0.15, "HISS": 0.66}, {"member": "Li_Zn–v_O", "note": "0 is never the stable charge.", "HSE06": 2.01, "DD-r²SCAN": 2.55, "HISS": 2.68, "r²SCAN": 1.01}, {"member": "Li_Zn–N_O", "note": "0 is never the stable charge.", "HSE06": 0.94, "DD-r²SCAN": 1.4, "HISS": 1.44, "r²SCAN": 0.3}, {"member": "Li_Zn–Mg_Zn", "HSE06": 0.15, "DD-r²SCAN": 0.66, "HISS": 0.66}, {"member": "Li_Zn–S_O", "note": "0 is never the stable charge.", "HSE06": 0.74, "DD-r²SCAN": 1.15, "HISS": 1.17, "r²SCAN": 0.22}, {"member": "Cu_Zn–Li_Zn", "HSE06": 0.69, "DD-r²SCAN": 1.09}, {"member": "Ag_Zn–Li_Zn", "HSE06": 0.66, "DD-r²SCAN": 1.07}]}, {"quantity": "the mean of the two charges' relaxation energies, in eV", "methods_and_checks": ["DFT, in supercells of 120 to 224 sites, with the screened hybrid HSE06, r²SCAN with 1/ε∞ of exact exchange (DD-r²SCAN), the middle-range hybrid HISS and plain r²SCAN. Each has its own band edges and its own curves, along the line between the two charges' minima. A small v is a vacancy. These missed their lab check: 20 in HSE06, mostly in GaN, were too large by 0.17 eV on average (53% of their mean), as an offset and not a factor, though changes within a host were good to 28%."], "members": [{"member": "Li_Zn", "note": "Its own record has further notes. HSE06's, DD-r²SCAN's and HISS's rest on an extended curve.", "DD-r²SCAN": 1.03, "HISS": 1.18}, {"member": "Li_Zn–v_O", "note": "0 is never the stable charge.", "HSE06": 1.04, "DD-r²SCAN": 1.12, "HISS": 1.22, "r²SCAN": 0.86}, {"member": "Li_Zn–N_O", "note": "0 is never the stable charge. r²SCAN's rests on an extended curve.", "HSE06": 0.74, "DD-r²SCAN": 0.86, "HISS": 1.04}, {"member": "Li_Zn–Mg_Zn", "note": "HSE06's, DD-r²SCAN's and HISS's rest on an extended curve.", "DD-r²SCAN": 1.04, "HISS": 1.17}, {"member": "Li_Zn–S_O", "note": "0 is never the stable charge. r²SCAN's rests on an extended curve.", "DD-r²SCAN": 0.66, "HISS": 0.77, "r²SCAN": 0.26}, {"member": "Cu_Zn–Li_Zn", "note": "HSE06's and r²SCAN's rest on an extended curve.", "HSE06": 0.71, "DD-r²SCAN": 0.79, "HISS": 0.85, "r²SCAN": 0.42}, {"member": "Ag_Zn–Li_Zn", "note": "r²SCAN's rests on an extended curve.", "DD-r²SCAN": 0.63, "r²SCAN": 0.33}]}, {"quantity": "the classical barrier to capturing an electron, in eV, where the level is in the gap and the curves give one under 2.5", "methods_and_checks": ["DFT, in supercells of 120 to 224 sites, with the screened hybrid HSE06, r²SCAN with 1/ε∞ of exact exchange (DD-r²SCAN), the middle-range hybrid HISS and plain r²SCAN. Each has its own band edges and its own curves, along the line between the two charges' minima. A small v is a vacancy. These missed their lab check: half of 16 in HSE06 were 0.12 to 2.3 eV where the measured activation energy is under 0.09, so a high one doesn't show that the real capture is slow."], "members": [{"member": "Li_Zn", "note": "Its own record has further notes."}, {"member": "Li_Zn–v_O", "note": "0 is never the stable charge.", "HSE06": 0.07, "DD-r²SCAN": 0.02, "HISS": 0.04}, {"member": "Li_Zn–N_O", "note": "0 is never the stable charge."}, {"member": "Li_Zn–Mg_Zn"}, {"member": "Li_Zn–S_O", "note": "0 is never the stable charge. r²SCAN's rests on an extended curve."}, {"member": "Cu_Zn–Li_Zn", "note": "HISS's rests on an extended curve.", "r²SCAN": 0.06}, {"member": "Ag_Zn–Li_Zn"}]}, {"quantity": "the classical barrier to capturing a hole, in eV, where the level is in the gap and the curves give one under 2.5", "methods_and_checks": ["DFT, in supercells of 120 to 224 sites, with the screened hybrid HSE06, r²SCAN with 1/ε∞ of exact exchange (DD-r²SCAN), the middle-range hybrid HISS and plain r²SCAN. Each has its own band edges and its own curves, along the line between the two charges' minima. A small v is a vacancy. These missed their lab check: half of 16 in HSE06 were 0.12 to 2.3 eV where the measured activation energy is under 0.09, so a high one doesn't show that the real capture is slow."], "members": [{"member": "Li_Zn", "note": "Its own record has further notes. HSE06's, DD-r²SCAN's and HISS's rest on an extended curve.", "HSE06": 0.06, "DD-r²SCAN": 0.02, "HISS": 0.05}, {"member": "Li_Zn–v_O", "note": "0 is never the stable charge. DD-r²SCAN's and r²SCAN's rest on an extended curve.", "r²SCAN": 0.02}, {"member": "Li_Zn–N_O", "note": "0 is never the stable charge. HSE06's, DD-r²SCAN's, HISS's and r²SCAN's rest on an extended curve.", "HSE06": 0.06, "r²SCAN": 0.0}, {"member": "Li_Zn–Mg_Zn", "note": "HSE06's, DD-r²SCAN's and HISS's rest on an extended curve.", "DD-r²SCAN": 0.02, "HISS": 0.04}, {"member": "Li_Zn–S_O", "note": "0 is never the stable charge. HSE06's, DD-r²SCAN's, HISS's and r²SCAN's rest on an extended curve.", "HSE06": 0.04, "HISS": 0.09, "r²SCAN": 0.0}, {"member": "Cu_Zn–Li_Zn", "note": "HSE06's, DD-r²SCAN's and r²SCAN's rest on an extended curve.", "HSE06": 0.0, "DD-r²SCAN": 0.05, "HISS": 0.0, "r²SCAN": 0.0}, {"member": "Ag_Zn–Li_Zn", "note": "HSE06's, DD-r²SCAN's and r²SCAN's rest on an extended curve.", "HSE06": 0.01, "r²SCAN": 0.01}]}]}